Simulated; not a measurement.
{"formula": "Mg2B24C", "space_group": "P-4n2", "property": "point defect", "of": {"defect": "Al on C's site"}, "method": {"name": "r²SCAN supercell at one k-point, searched from several starting structures in PBEsol, corrected for its size, and set against HSE06's band edges", "program": "VASP 6.6.1, with our DFT code for the band edges and the permittivity, and pydefect 0.10.1 for the correction", "known_error": "Twenty-four acceptors' levels were 0.26 eV from measured ones on average, and mostly too deep; formation energies were 0.5 eV off for Schottky and Frenkel pairs, nearly all in halides, and a like calculation of neutral oxygen vacancies was 0.8 eV off."}, "notes": ["Charges from +3 to −1 were calculated, in a supercell of 108 atoms whose images lie 10.2 Å apart. There, at one mean-value k-point, away from Γ, VASP relaxed twelve defect structures with PBEsol, and then, with r²SCAN, the best at each charge that the defect held. A relaxation stops, often at its first step in the second functional, once it is predicted to gain under 4 meV more in the first or 8 meV in the second, and that gain is counted. One that runs out of steps may have up to 50 meV left. The size correction (after Kumagai and Oba) uses a static permittivity of 10.2.", "The remaining notes are on the crystal's structure and ground state.", "The gap in r²SCAN is typically 20 to 30% too narrow, by our tests."], "caution": "Some of these results are doubtful; see the notes after them.", "structure": {"cell": {"a": 8.947, "c": 5.077}, "sites": [["Mg", "2a", 0, 0, 0], ["Mg", "2c", 0, 0.5, 0.25], ["B", "8i", 0.0778, 0.2407, 0.9153], ["B", "8i", 0.0797, 0.3252, 0.5985], ["B", "8i", 0.0926, 0.7692, 0.0874], ["B", "8i", 0.0985, 0.6938, 0.4164], ["B", "8i", 0.116, 0.1283, 0.6245], ["B", "8i", 0.2354, 0.2514, 0.4149], ["C", "2b", 0, 0, 0.5]], "relaxed_in": "r²SCAN", "starting_structure": "a calculated one from the Materials Project"}, "values": {"host_band_gap_eV": 3.39, "stable_charges": [3, 1, 0, -1], "further_charges_may_be_stable": true, "transition_levels": [{"charges": "+3/+1", "above_valence_band_eV": 0.21, "below_conduction_band_eV": 3.18}, {"charges": "+1/0", "above_valence_band_eV": 1.05, "below_conduction_band_eV": 2.34}, {"charges": "0/-1", "above_valence_band_eV": 1.74, "below_conduction_band_eV": 1.66}], "formation_energy_with_fermi_level_at_valence_band_top_eV": {"+3": 4.34, "+2": 4.57, "+1": 4.76, "0": 5.8, "-1": 7.54}, "formation_energy_with_fermi_level_in_mid_gap_eV": 5.8, "growth_for_these_energies": {"favours_the_defect": "most", "chemical_potentials_from_elements_at_0_K_eV": {"Al": -0.1, "C": -0.73}, "in_equilibrium_with": ["solid MgB₇ from the Materials Project", "solid MgAlB₄ from the Materials Project", "solid MgAl₂B₂₈ from the Materials Project"]}, "unpaired_electrons": {"+3": 0, "+1": 0, "0": 1, "-1": 0}, "capture_of_a_carrier": {"charge_before": -1, "captures": "hole", "zero_phonon_line_eV": 1.73, "relaxation_energy_eV": 0.32, "mean_phonon_energy_meV": 72, "huang_rhys_factor": 4.4, "classical_barrier_to_nonradiative_capture_eV": 1.56, "emission_peak_if_radiative_eV": 1.41, "emission_width_at_300_K_eV": 0.38}}, "ground_state": {"method": "r²SCAN", "program": "our DFT code", "energy_above_hull_meV_per_atom": 0, "magnetic_order": "none"}, "notes_on_the_results": {"notes": ["Aligned by the mean electrostatic potential, HSE06's valence-band top lies 0.50 eV below r²SCAN's, and its conduction-band bottom 0.15 eV above r²SCAN's, whose gap is 2.74 eV with the supercell's settings. Unless it is said below, a deep level stays put while those edges move, so its depth changes by that edge's shift.", "The level (+3/+1) takes more than one electron at once, but there the charge +2 lies 0.02 eV higher, so near that a negative U isn't shown.", "At a charge of −1, it has 4 B at 1.92 Å, where C had 4 B at 1.67 Å. At a charge of 0, with one unpaired electron and 57% of the atoms' spin on one Al and four B, it has 4 B at 1.93 Å, where C had 4 B at 1.67 Å. At a charge of +1, it has 4 B at 1.94 Å, where C had 4 B at 1.67 Å. At a charge of +3, it has 9 B at 1.95 to 2.34 Å, where C had 4 B at 1.67 Å (of which 1 B is now 3.27 Å away), and lies 1.7 Å off the site.", "At a charge of −1 the defect can capture a hole from the valence-band top, which frees 1.73 eV. The atoms then move, by 1.0 amu^½ Å in mass-weighted distance, and give 0.32 eV to phonons, so the emission peaks at 1.41 eV. Of that relaxation, 0.06 eV is the correction for the cell's size, mostly for the ions' polarisation beyond it. The motion and its forces are only those within the cell. By the forces that set off that motion, the phonons' mean energy is 72 meV, and so the Huang–Rhys factor is 4.4. That makes the band 0.36 eV wide at half its height in the cold, and 0.38 eV at 300 K. The two states' parabolas cross 1.6 eV up, which is the classical barrier to capture without light. Any error in HSE06's gap passes into these energies. Stiff modes rule the phonons' mean energy, so the Huang–Rhys factor is a lower bound. In our tests in GaN, this method's emission peaks were 0.15 to 0.9 eV too low.", "That near the valence-band top, and at so high a charge, (+3/+1) may not lie in the gap at all, given the error of the correction for the cell's size.", "The size correction reaches 2.0 eV, so the energy at a charge of +3 is less sure. The level (+3/+1) lies inside r²SCAN's own valence band, and would leave the gap if it moved with that edge to HSE06's. Only the nearest neighbours are listed, so longer bonds may be left out. HSE06 often makes so wide a gap too narrow, by a few tenths of an eV or, in the widest, by over 2 eV, so levels may lie further from one edge or both than is given, and one just inside the true gap may be missed. The edges' error also passes into the formation energies of charged states, and of those with a shallow or localised carrier."]}, "run_times": {"this_property": ["Our DFT code, r²SCAN single point (54 atoms, 24 k-points): 19 s on 4 vCPUs (AMD EPYC).", "Our DFT code, HSE06 single point with band energies (54 atoms, 45 k-points, bands at 1 k-point): 2.7 min on 16 vCPUs (AMD EPYC).", "Our DFT code, r²SCAN single point with band energies (54 atoms, 54 k-points, bands at 4 k-points): 11 s on 16 vCPUs (AMD EPYC).", "Our DFT code, r²SCAN DFPT Γ-point phonons, permittivity and Born charges with their ground state (54 atoms, 54 k-points, further k-points of its own for the field's response): 3.8 min on 16 vCPUs (AMD EPYC).", "pydefect, finite-size charge corrections, 14 runs: 2 to 3 s each on 4 vCPUs, summing to 30 s.", "Its runs, timed or not, include those on the perfect crystal, and any on an element, but not those behind its hull of competing phases."]}}